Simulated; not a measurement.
{"formula": "LaCo2Zn3", "space_group": "Pmma", "property": "magnetic moments under pressure", "method": {"name": "r²SCAN, from cells of slightly less and more volume with the shape and atoms relaxed, at 0 K", "program": "dft", "known_error": "In our tests of r²SCAN on three strongly magnetic metals, the net moment's fall with pressure was within 12% of the measured one in two of them, but three times too small in YFe₂, and in 29 crystals whose d ln m/d ln V was 1 or more, another meta-GGA found no magnetic order in half, and typically differed by a factor of two in the rest."}, "notes": ["The remaining notes are on the crystal's structure and ground state.", "r²SCAN puts the magnetic metals Cr, Fe and Co too low in energy beside many of their compounds, so one that has been made can seem unstable, most of all where that element is among its competing phases.", "r²SCAN can give a metal moments that are too large, or that the real one lacks, and can choose the wrong order."], "structure": {"cell": {"a": 8.879, "b": 4.173, "c": 5.365}, "sites": [["La", "2e", 0.25, 0, 0.2494], ["Co", "4i", 0.0997, 0, 0.7602], ["Zn", "2b", 0, 0.5, 0], ["Zn", "2d", 0, 0.5, 0.5], ["Zn", "2f", 0.25, 0.5, 0.7461]], "relaxed_in": "r²SCAN", "starting_structure": "a calculated one from the Alexandria database"}, "values": {"log_moment_slope_with_log_volume": 1.22, "hydrostatic_bulk_modulus_GPa": 87.0}, "ground_state": {"method": "r²SCAN", "program": "dft", "energy_above_hull_meV_per_atom": 134, "magnetic_order": "antiferromagnetic"}, "notes_on_the_results": {"notes": ["With 2% less and more volume (steps of 0.02 in ln V), and the shape and atoms relaxed, in the same magnetic order, the pressure changes by +1.81 and −1.66 GPa, which is a bulk modulus of 87.0 GPa. Each 1% of volume changes a by 0.28%, b by 0.31% and c by 0.42%.", "The integral of the spin density's size, which is 0.64 μB per atom, changes by −2.53% when squeezed and by +2.35% when stretched, so d ln m/d ln V is 1.22.", "The remaining notes are on the crystal's structure and ground state.", "The crystal's relaxation began in space group P6/mmm with 6 atoms in the primitive cell, and didn't keep that symmetry."]}, "run_times": {"this_property": ["r²SCAN relaxation in a fixed cell, 8 runs (24 atoms, 240 k-points, spin-polarised): from 67 s (2 steps) to 3.6 min (5 steps) on 16 vCPUs (Intel Xeon), summing to 19 min."]}}